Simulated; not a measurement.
{"formula": "Ba2RhPtGa", "space_group": "P4/nmm", "property": "optical response and colour of a metal", "method": {"name": "r²SCAN", "program": "dft", "known_error": "In our tests on 21 metals, its reflectance near 633 nm missed the measured one by 4 percentage points in the median, but by 19 to 28 in copper, TiN and AuAl₂, and in an earlier test by 38 in VN."}, "notes": ["The spectrum is that of independent particles, without local fields or spin–orbit coupling. The free electrons' damping isn't calculated, but taken as 0.1 eV. The transitions between bands are smeared by 0.1 eV, and their lifetimes, which would smooth peaks and dips, are left out.", "A reflectance is a flat surface's at normal incidence, and the colour is that of its mirror reflection in daylight. They and ε are means over polarisations. The film is free-standing and has that mean ε, and the sunlight is AM1.5G. The sphere is far smaller than the wavelength, and a value for a range is a mean over photon energy. The dip is the lowest clear local minimum from 390 to 750 nm, and its place is only rough.", "The lowest plasmon is taken as the first energy at which ε₁ rises through zero with an ε₂ under 2, or under 5 if that zero is sharp. The strongest peak of energy loss can lie far higher. Over 8 eV ε₁ often grazes zero, so the plasmon can be many eV wide, and another zero could have counted. Its energy hasn't been tested against measurement."], "values": {"unscreened_plasma_energy_of_free_electrons_eV": 2.23, "least_unscreened_plasma_energy_over_polarisations_eV": 1.12, "polarisation_of_plasmon_and_onset": "across c", "lowest_plasmon_eV": 9.57, "interband_onset_eV": null, "reflectance_percent": {"450 nm": 39, "550 nm": 39, "633 nm": 37, "650 nm": 38}, "permittivity_at_633_nm": {"ε1": 4.3, "ε2": 10}, "dip_in_reflectance": {"wavelength_nm": 720, "reflectance_percent": 34}, "interband_ε2": {"0.5 eV": 21, "0.75 eV": 20, "1 eV": 22, "1.25 eV": 16, "1.5 eV": 13, "2 eV": 10, "3 eV": 8.7, "5 eV": 4.6}, "colour_CIELAB": {"L*": 69, "a*": -3, "b*": 0, "C*": 3}, "sunlight_absorbed_by_an_opaque_piece_percent": 57, "daylight_through_a_10_nm_film_percent": 39, "width_of_hyperbolic_range_eV": 0.0, "absorption_of_a_small_sphere_in_water_um2_per_um3": {"400 to 700 nm": 18, "700 to 1350 nm": 8.6}, "mean_interband_ε2_from_800_to_2500_nm": 19}, "structure": {"origin_choice": 2, "cell": {"a": 4.478, "c": 14.696}, "sites": [["Ba", "2c", 0.25, 0.25, 0.1727], ["Ba", "2c", 0.25, 0.25, 0.6021], ["Rh", "2a", 0.75, 0.25, 0], ["Pt", "2c", 0.25, 0.25, 0.3844], ["Ga", "2c", 0.25, 0.25, 0.9255]], "relaxed_in": "r²SCAN", "starting_structure": "a calculated one from the Alexandria database"}, "ground_state": {"method": "r²SCAN", "program": "dft", "energy_above_hull_meV_per_atom": 36, "magnetic_order": "none"}, "notes_on_the_results": {"notes": ["The free electrons' plasma energy is 2.23 eV (2.6 across c and 1.1 along c). The plasmon is given for light polarised across c, where the crystal conducts best. That polarisation's ε₁ first rises through zero at 0.54 eV, but with an ε₂ of 20 that is too damped to count as a plasmon. The lowest zero that is sharp, or has little loss, is the plasmon at 9.57 eV. By axis, the lowest plasmons are: none under 8 eV (a zero at 0.54 eV is too damped) across c and 6.39 eV (a zero at 1.12 eV is too damped) along c.", "For light polarised across c, the ε₂ of the transitions between bands is already over 1 at 0.3 eV, the lowest energy that is looked at, so no onset is given. A clear window, in which it stays under 1 just above the plasmon, is looked for only where the plasmon lies under 5 eV.", "At 633 nm, by axis, ε is 4.2 + 12i across c and 4.4 + 7.1i along c. Depending on the polarisation, it reflects 40% across c and 30% along c, a contrast of 10 points.", "Between 0.5 and 5 eV, a small sphere of it in water absorbs with its most prominent peak at 4.97 eV, where its cross-section for each volume is 105 μm² per μm³ and ε is −1.7 + 3.3i for the polarisation that absorbs most. The sphere's plasmon needs ε₁ near −3.5 and a small ε₂.", "From 3.84 eV to 4.76 eV, ε₁ is negative for one polarisation and positive for another, and that is the widest of several such stretches. But to count as hyperbolic it has to be larger in size than ε₂ in both, and no such range is 0.05 eV wide. Within that stretch it comes nearest at 4.19 eV, where ε is −3.1 + 8.5i across c and 2.9 + 8.0i along c."]}, "run_times": {"this_property": ["r²SCAN single point with independent-particle optics (10 atoms, 196 k-points, 98-point k-mesh for the optics, 190 bands, k·p interpolation between the k-points): 1.7 min on 4 vCPUs (AMD EPYC)."]}}